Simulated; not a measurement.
{"formula": "FeHf2F11", "space_group": "Ibam", "property": "band gap and magnetic moments under pressure", "method": {"name": "r²SCAN+U (U = 2.5 eV on Fe), from cells of slightly less and more volume with the shape and atoms relaxed, at 0 K", "program": "dft", "known_error": "In our tests of r²SCAN on nine mostly stiff crystals without moments, the gap's dE/d ln V was on average 1.0 eV from the measured one and its dE/dP 7 meV per GPa, though a soft crystal's error per GPa can be many times that, and those tests say nothing of a magnet's slopes."}, "notes": ["The slopes leave out spin–orbit coupling, which can change them.", "The remaining notes are on the crystal's structure and ground state.", "In our tests on five chlorides and bromides, the gap in r²SCAN with a U was up to 1.5 eV too narrow. We have tested no fluoride, whose gap may be several eV too narrow.", "r²SCAN+U can choose the wrong magnetic order, or give one to a crystal that really has none."], "caution": "Some of these results are doubtful; see the notes after them.", "values": {"gap_slope_with_pressure_meV_per_GPa": 48.6, "gap_slope_with_log_volume_eV": -3.69, "least_direct_gap_slope_with_log_volume_eV": -3.83, "log_moment_slope_with_log_volume": 0.01, "hydrostatic_bulk_modulus_GPa": 75.9}, "structure": {"cell": {"a": 7.748, "b": 9.57, "c": 10.095}, "sites": [["Fe", "4a", 0, 0, 0.25], ["Hf", "8j", 0.1265, 0.3112, 0], ["F", "4d", 0.5, 0, 0], ["F", "8j", 0.1375, 0.715, 0], ["F", "16k", 0.0805, 0.1395, 0.131], ["F", "16k", 0.2372, 0.4013, 0.152]], "relaxed_in": "r²SCAN+U (U = 2.5 eV on Fe)", "starting_structure": "a calculated one from the Alexandria database"}, "ground_state": {"method": "r²SCAN+U", "program": "dft", "energy_above_hull_meV_per_atom": 102, "band_gap_eV": 3.55, "band_gap_with_spin_orbit_eV": 3.55, "magnetic_order": "antiferromagnetic"}, "notes_on_the_results": {"notes": ["With 2% less and more volume (steps of 0.02 in ln V), and the shape and atoms relaxed, in the same magnetic order, the pressure changes by +1.64 and −1.40 GPa, which is a bulk modulus of 75.9 GPa. Each 1% of volume changes a by 0.33%, b by 0.16% and c by 0.51%.", "The r²SCAN+U gap changes by +72 meV when squeezed and by −75 meV when stretched, so dE/d ln V is −3.69 eV and dE/dP is 48.6 meV per GPa.", "The least direct gap changes by +74 meV when squeezed and by −79 meV when stretched, so its dE/d ln V is −3.83 eV and its dE/dP is 50.4 meV per GPa.", "The integral of the spin density's size, which is 0.36 μB per atom, changes by −0.02% when squeezed and by +0.02% when stretched, so d ln m/d ln V is 0.01.", "A small strain leads to a lower energy, so the structure may be unstable, and these results are for it with its symmetry kept."]}, "run_times": {"this_property": ["r²SCAN+U relaxation in a fixed cell, 6 runs (56 atoms, 54 k-points, spin-polarised): from 1.8 min (3 steps) to 4.7 min (6 steps) on 16 vCPUs (Intel Xeon), summing to 17 min.", "r²SCAN+U single point with band energies, 3 runs (56 atoms, 54 k-points, spin-polarised): from 87 s (bands at 21 k-points) to 4.4 min (bands at 50 k-points) on 16 vCPUs (Intel Xeon), summing to 8.6 min.", "Together these used 6.7 vCPU-hours."]}}